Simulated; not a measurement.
{"formula": "NaH2PO4·H2O", "space_group": "Pna2_1", "property": "spin–orbit splittings at the band edges", "method": {"name": "r²SCAN with spin–orbit coupling", "program": "dft", "known_error": "In our tests on 11 semiconductors with no atom heavier than tellurium, r²SCAN's split-off energies were typically 5% under the measured ones (in Carrier and Wei, arXiv:cond-mat/0403409), while its gaps are usually too narrow, and its spin splittings have had only one test against measurement (Sakano et al., arXiv:1205.3005)."}, "notes": ["The bands, and so the gap, were made self-consistent with spin–orbit coupling, with no atom moved.", "Coordinates of k are in the reciprocal axes of the conventional cell.", "The remaining notes are on the crystal's structure and ground state.", "The gap in r²SCAN is typically 20 to 30% too narrow, by our tests."], "caution": "The crystal's structure or ground state is in some doubt; see the notes after the results.", "structure": {"cell": {"a": 7.567, "b": 7.823, "c": 7.344}, "sites": [["Na", "4a", 0.0015, 0.0154, 0], ["H", "4a", 0.0521, 0.3913, 0.0197], ["H", "4a", 0.1929, 0.7323, 0.7712], ["H", "4a", 0.2128, 0.6607, 0.1347], ["H", "4a", 0.2226, 0.4086, 0.2571], ["P", "4a", 0.1251, 0.3765, 0.7354], ["O", "4a", 0.0425, 0.5462, 0.1546], ["O", "4a", 0.076, 0.2984, 0.9281], ["O", "4a", 0.1657, 0.2119, 0.6195], ["O", "4a", 0.163, 0.8534, 0.7687], ["O", "4a", 0.2202, 0.9953, 0.2471]], "relaxed_in": "r²SCAN", "starting_structure": "a calculated one from the Materials Project"}, "values": {"r²SCAN_gap_without_the_coupling_eV": 5.96, "r²SCAN_gap_with_the_coupling_eV": 5.96, "valence_top_at": "near k = (0, 0.25, 0)", "conduction_bottom_at": "Γ", "valence_spin_splitting_meV": 1, "conduction_spin_splitting_meV": 0, "conduction_spin_splitting_coefficient_α_eV_Å": "under 0.05"}, "ground_state": {"method": "r²SCAN", "program": "dft", "energy_above_hull_meV_per_atom": 1, "magnetic_order": "none"}, "notes_on_the_results": {"notes": ["Without the coupling, neither edge is a threefold level that lies clear of the other bands, so no split-off energy is given.", "Spins at the valence edge: the band's two branches lie 1.1 meV apart. The edge is a valley away from the k-points at which time reversal makes them meet, so it has no linear coefficient.", "Spins at the conduction edge: the band's two branches lie within 1 meV of each other. Near Γ they have no splitting that is linear in k, or one with a coefficient under 0.05 eV Å.", "The remaining notes are on the crystal's structure and ground state.", "Learned potentials relaxed some other structures of this formula and put them higher, and DFT didn't calculate them, so one may still be lower."]}, "run_times": {"this_property": ["r²SCAN+SOC single point with band energies (44 atoms, 3×3×3 k-mesh, with a search for the band edges over many further k-points): 2.0 min on 16 vCPUs (AMD EPYC)."]}}